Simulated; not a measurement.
{"formula": "Fe4GaSb12", "space_group": "Im-3", "property": "Mössbauer parameters", "of": {"nucleus": "121Sb"}, "method": {"name": "r²SCAN", "program": "dft", "known_error": "In our tests its isomer shifts missed 16 measured ones by 0.5 mm/s on average, and its quadrupole couplings missed 83 measured ones of various elements, three of them Sb's, by 10% in the median."}, "notes": ["The parameters are for atoms at rest. Velocities are for the γ ray of 37.13 keV. The coupling is eQVzz, for the ground level's tabulated quadrupole moment Q of −543 mb (Stone, IAEA, INDC(NDS)-0833, 2021).", "The hyperfine field rests on the calculated magnetic order, leaves out its orbital and dipolar parts, and isn't given as a value. At Sb in Pd₂MnSb it was 15% too large (Phys. Rev. C 13, OSTI 7362589).", "The isomer shift is against InSb, from the density at the nucleus by a straight line that is fitted to the measured shifts of 16 sites. In our tests that line put InSb itself at +0.47 mm/s, and not at zero. How well it ranks similar crystals hasn't been tested.", "Spin–orbit coupling is left out, which can move the gradients at and beside Sb. In our tests it moved some heavy elements' by next to nothing, and Bi's in Bi₂Se₃ by over half.", "The gradients are those of the magnetic state, whose order, uneven filling of the orbitals or slight distortion can give a site a gradient or an asymmetry that the structure's symmetry forbids.", "The remaining notes are on the crystal's structure and ground state.", "r²SCAN puts the magnetic metals Cr, Fe and Co too low in energy beside many of their compounds, so one that has been made can seem unstable, most of all where that element is among its competing phases.", "r²SCAN can give a metal moments that are too large, or that the real one lacks, and can choose the wrong order."], "values": {"sites": {"Sb": {"isomer_shift_mm_per_s": -0.84, "quadrupole_coupling_mm_per_s": 8.38, "Vzz_1e21_V_per_m2": -19.1, "asymmetry": 0.65, "Vzz_axis": "along ⟨100⟩", "contact_hyperfine_field_T": null}}}, "structure": {"cell": {"a": 9.217}, "sites": [["Fe", "8c", 0.25, 0.25, 0.25], ["Ga", "2a", 0, 0, 0], ["Sb", "24g", 0, 0.158, 0.337]], "relaxed_in": "r²SCAN", "starting_structure": "a calculated one from the Alexandria database"}, "ground_state": {"method": "r²SCAN", "program": "dft", "energy_above_hull_meV_per_atom": 103, "magnetic_order": "antiferromagnetic"}, "notes_on_the_results": {"notes": ["At Sb the calculation gives a contact hyperfine field of zero.", "By Löwdin's projections, Sb's valence shell holds 1.72 s and 3.33 p electrons, of which the p orbital along the axis of Vzz holds 1.23 electrons, and the two across it 1.05 each on average. These counts move charge from anions to cations, so they compare only between sites with like neighbours, and to about 0.03 electron. In our tests an imbalance of under 0.2 electron followed the gradient poorly. In a few test crystals an s electron was worth about −19 mm/s of shift, and a p electron +1."]}, "run_times": {"this_property": ["r²SCAN single point with electric field gradients, 2 runs (34 atoms, spin-polarised): 72 s (5×5×5 k-mesh) and 96 s (128 k-points) on 16 vCPUs (Intel Xeon).", "r²SCAN single point (34 atoms, 128 k-points, spin-polarised): 2.0 min on 16 vCPUs (Intel Xeon).", "Together these used 77 vCPU-minutes."]}}